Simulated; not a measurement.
{"formula": "Y2O3", "space_group": "Ia-3", "property": "Seebeck coefficient against doping and temperature", "of": {"carriers": "holes"}, "method": {"name": "Boltzmann equation at a constant relaxation time, on r²SCAN's bands with spin–orbit coupling", "program": "Our DFT code and BoltzTraP2 26.3.1", "known_error": "In our only tests with gaps over 1 eV in r²SCAN, on three oxides and TiCoSb, whose gaps reach 2.2 eV, it fell short of all 14 measured coefficients, typically by a third."}, "notes": ["BoltzTraP2 interpolated the bands from 44 k-points that symmetry leaves distinct, and misses further points near the edges by about 2 meV.", "Each mass is that of one parabolic band with as many holes and the same conductivity or Seebeck coefficient.", "While one sign of carrier conducts, the coefficient depends on how the relaxation time changes with energy, and not on its length. The second set of values has scattering in proportion to the density of states, which in doped crystals missed measurements by more, nearly always falling short, and sometimes had the wrong sign.", "Doping only moves the Fermi level in the static crystal's bands, which is crude at 10²¹ per cm³. Phonon drag and polarons are left out, and whether the crystal can be so doped or so heated isn't calculated.", "The remaining notes are on the crystal's structure and ground state.", "The gap in r²SCAN is typically 20 to 30% too narrow, by our tests."], "caution": "Some of these results are doubtful; see the notes after them.", "values": {"net_doping_per_cm3": [1e+18, 1e+19, 1e+20, 1e+21], "seebeck_coefficient_microvolt_per_K": {"300 K": [766, 568, 369, 168], "600 K": [810, 612, 413, 214], "900 K": [844, 646, 448, 249]}, "seebeck_coefficient_with_scattering_by_density_of_states_microvolt_per_K": {"300 K": [753, 554, 356, 160], "600 K": [796, 598, 399, 199], "900 K": [826, 628, 429, 230]}, "conductivity_over_relaxation_time_1e18_per_ohm_m_s": {"300 K": [0.0056, 0.056, 0.56, 5.3], "600 K": [0.0041, 0.041, 0.41, 3.8], "900 K": [0.0031, 0.031, 0.3, 2.9]}, "fermi_level_below_the_valence_band_top_eV": {"300 K": [-0.18, -0.12, -0.06, 0.01], "600 K": [-0.4, -0.28, -0.16, -0.04], "900 K": [-0.64, -0.47, -0.29, -0.1]}, "conductivity_mass_in_electron_masses": {"300 K": [5.0, 5.0, 5.0, 5.3], "600 K": [6.9, 6.9, 6.9, 7.4], "900 K": [9.2, 9.2, 9.2, 9.8]}, "seebeck_mass_in_electron_masses": {"300 K": [8.3, 8.3, 8.2, 7.2], "600 K": [5.8, 5.8, 5.8, 5.4], "900 K": [5.0, 5.0, 5.0, 4.8]}, "highest_power_factor_over_relaxation_time_1e10_W_per_m_K2_s": {"300 K": 15, "600 K": 17, "900 K": 18}, "doping_at_that_power_factor_per_cm3": {"300 K": 8e+20, "600 K": 1e+21, "900 K": 1e+21}, "seebeck_coefficient_at_that_power_factor_microvolt_per_K": {"300 K": 189, "600 K": 214, "900 K": 249}, "gap_of_these_bands_eV": 4.67}, "structure": {"cell": {"a": 10.61}, "sites": [["Y", "8a", 0, 0, 0], ["Y", "24d", 0.2825, 0, 0.25], ["O", "48e", 0.0983, 0.1408, 0.6299]], "relaxed_in": "r²SCAN", "starting_structure": "a measured one from the Crystallography Open Database"}, "ground_state": {"method": "r²SCAN", "program": "our DFT code", "energy_above_hull_meV_per_atom": 0, "magnetic_order": "none"}, "notes_on_the_results": {"notes": ["The bands have a gap of 4.67 eV, against a gap of 4.67 eV without spin–orbit coupling.", "Within 0.3 eV of their top, the valence bands have maxima at a point near k = (0.5, 0, 0) (6 valleys), at Γ (one valley, 0.02 eV lower), at Γ (one valley, 0.06 eV lower), at H (one valley, shared by 3 bands, 0.12 eV lower) and further off at other points. Here k is in the reciprocal axes of the conventional cell. Valleys with a barrier of under 15 meV between them count as one.", "The highest power factor is sought among the dopings of 10¹⁷ to 10²¹ per cm³ that give the coefficient the carriers' own sign, and leave the Fermi level within 0.5 eV of the gap. At 600 and 900 K it is still rising at one of those limits.", "The remaining notes are on the crystal's structure and ground state.", "Only estimates put some other structures of this formula higher, so one may still be lower. They rest partly on a stored DFT result in ABINIT's r²SCAN, shifted by a fit to the scale of our DFT code's r²SCAN, and partly on structures that a learned potential relaxed, and DFT didn't."]}, "run_times": {"this_property": ["Our DFT code, r²SCAN+SOC single point with band energies, 3 runs (40 atoms, 3×3×3 k-mesh): from 2.6 min (bands at 11 k-points) to 6.5 min (bands at 45 k-points) on 16 vCPUs, summing to 12 min.", "BoltzTraP2, band interpolation and Boltzmann transport (40 atoms, 40 bands, 44 irreducible k-points): 7 s on 4 vCPUs (Intel Xeon).", "BoltzTraP2, band interpolation and search for valleys (40 atoms, 40 bands, 44 irreducible k-points): 2 s on 4 vCPUs (Intel Xeon).", "Together these used 3.2 vCPU-hours."]}}